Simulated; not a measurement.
{"formula": "Ca8Rh", "space_group": "Fm-3m", "property": "relaxed structure and formation energy", "method": {"name": "r²SCAN", "program": "dft", "known_error": "On alloys and other crystals with few anions or none in our tests, it missed measured formation enthalpies by 0.05 eV per atom and volumes by 1.5% on average. Its competing phases and elements may have used any of our builds. Put on one zero, their energies agreed within 0.13 meV per atom in nine of ten, but about one magnetic run in fifty ended in another state."}, "notes": ["A learned potential took the relaxation's first steps, and DFT finished it. No distortion of lower symmetry was looked for, except any that an order of spins or orbitals brings, so the crystal may be unstable against one.", "The hull is built from a list of measured and predicted phases of these elements, in the same method. Most of those were relaxed by a learned potential and then loosely by DFT, which in a few left the potential's cell as it was.", "In our tests the cohesive energies of 22 transition metals missed by 0.4 eV per atom on average, and a compound carries its elements' errors in proportion.", "The states at the Fermi level are averaged over about 0.1 eV.", "A label such as Ca1 counts that element's sites, in the structure's order.", "The formation energy is relative to fcc Ca and fcc Rh.", "Our list of phases has no other structure of this formula, so none was compared."], "caution": "Some of these results are doubtful; see the notes after them.", "values": {"formation_energy_eV_per_atom": -0.136, "energy_above_hull_meV_per_atom": 8, "cohesive_energy_eV_per_atom": 2.59, "band_gap_eV": 0.0, "states_at_fermi_level_per_eV_per_atom": 0.86, "unenhanced_sommerfeld_coefficient_mJ_per_K2_per_mol_of_atoms": 2.02, "density_g_per_cm3": 2.0, "volume_Å3_per_atom": 39.14, "magnetic_order": "ferromagnetic", "kind_of_order_is_decided_in_this_method": false, "net_moment_μB_per_formula_unit": 1.18, "dimensions_of_bonding": 3, "is_polar": false, "nearest_neighbours_Å": {"Ca–Rh": 2.75, "Ca–Ca": 3.89}, "neighbours": {"Ca1": "12 Ca at 3.96 Å [cuboctahedron]", "Ca2": "1 Rh at 2.75 Å and 12 Ca (4 at 3.89, 4 at 3.96 and 4 at 4.03 Å)", "Rh": "6 Ca at 2.75 Å [octahedron]"}, "lowest_mixture_of_other_formulas": [{"formula": "Ca5Rh", "space_group": "Pnma", "share_of_atoms": 0.667, "formation_energy_eV_per_atom": -0.215, "structure_is_from": "the Materials Project"}, {"formula": "Ca", "share_of_atoms": 0.333}], "energy_above_that_mixture_meV_per_atom": 8}, "structure": {"cell": {"a": 11.211}, "sites": [["Ca", "8c", 0.25, 0.25, 0.25], ["Ca", "24e", 0.2456, 0, 0], ["Rh", "4a", 0, 0, 0]], "relaxed_in": "r²SCAN", "before_relaxation": {"source": "a guess, made by putting other elements into another crystal's structure, and relaxing or resizing it with learned potentials", "space_group": "Fm-3m", "cell": {"a": 11.228}, "sites": [["Ca", "8c", 0.25, 0.25, 0.25], ["Ca", "24e", 0.2453, 0, 0], ["Rh", "4a", 0, 0, 0]]}}, "notes_on_the_results": {"notes": ["Its moments are too faint for the states to be ranked, so the kind of order isn't decided.", "The relaxed crystal is itself among the listed phases, one built by analogy with a form of Sr₂Ca₆Rh.", "DFT often gives a metal weak moments that the real one lacks, so this one's may not be real."]}, "run_times": {"relaxation_and_ground_state": ["The learned potential PET-MAD, first guess at the structure, which DFT may not use (9 atoms): 7 s on 4 vCPUs (AMD EPYC).", "r²SCAN single point, 6 runs (9 atoms): from 5 s (5×5×5 k-mesh, light settings) to 24 s (3×3×3 k-mesh, spin-polarised) on 4 vCPUs, summing to 85 s.", "r²SCAN single point (18 atoms, 64 k-points, spin-polarised, light settings): 57 s on 16 vCPUs (Intel Xeon).", "r²SCAN relaxation, 2 runs (9 atoms, spin-polarised): 21 s (7×7×7 k-mesh, 2 steps) and 25 s (5×5×5 k-mesh, 4 steps) on 16 vCPUs (Intel Xeon).", "r²SCAN single point with band energies (9 atoms, 7×7×7 k-mesh, bands at 47 k-points, spin-polarised): 21 s on 16 vCPUs (Intel Xeon).", "Together these used 39 vCPU-minutes."]}}